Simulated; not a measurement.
{"formula": "BaSr3Zr4Se12", "space_group": "Pm", "property": "electric field gradients and quadrupole couplings", "method": {"name": "r²SCAN+rVV10", "program": "dft", "known_error": "In our tests on 74 crystals, 83 quadrupole couplings of various elements lay typically 10% from the measured ones, and within 25% four times in five, though small ones can be far off."}, "notes": ["The gradients are for atoms at rest. Vzz is the tensor's principal value of largest size. A coupling is the size of eQVzz/h, for the isotope's tabulated quadrupole moment Q (Stone, IAEA, INDC(NDS)-0833, 2021). A site's number counts its element's sites in the structure's order."], "caution": "Some of these results are doubtful; see the notes after them.", "values": {"sites": {"Ba": {"Vzz_1e21_V_per_m2": 6.43, "asymmetry": 0.18, "Vzz_axis": "along b", "isotope": "137Ba", "quadrupole_coupling_size_MHz": 36.7, "highest_NQR_line_MHz": 18.5}, "Sr1": {"Vzz_1e21_V_per_m2": -0.86, "asymmetry": 0.94, "isotope": "87Sr", "quadrupole_coupling_size_MHz": 6.33, "highest_NQR_line_MHz": 0.975}, "Sr2": {"Vzz_1e21_V_per_m2": 1.0, "asymmetry": 0.71, "isotope": "87Sr", "quadrupole_coupling_size_MHz": 7.37, "highest_NQR_line_MHz": 1.18}, "Sr3": {"Vzz_1e21_V_per_m2": 1.67, "asymmetry": 0.53, "isotope": "87Sr", "quadrupole_coupling_size_MHz": 12.3, "highest_NQR_line_MHz": 2.0}, "Zr1": {"Vzz_1e21_V_per_m2": -3.26, "asymmetry": 0.48, "isotope": "91Zr", "quadrupole_coupling_size_MHz": 13.9, "highest_NQR_line_MHz": 3.99}, "Zr2": {"Vzz_1e21_V_per_m2": -3.93, "asymmetry": 0.51, "isotope": "91Zr", "quadrupole_coupling_size_MHz": 16.7, "highest_NQR_line_MHz": 4.79}, "Zr3": {"Vzz_1e21_V_per_m2": -4.01, "asymmetry": 0.38, "isotope": "91Zr", "quadrupole_coupling_size_MHz": 17.1, "highest_NQR_line_MHz": 4.98}, "Zr4": {"Vzz_1e21_V_per_m2": -3.84, "asymmetry": 0.42, "isotope": "91Zr", "quadrupole_coupling_size_MHz": 16.3, "highest_NQR_line_MHz": 4.75}, "Se1": {"Vzz_1e21_V_per_m2": 7.06, "asymmetry": 0.34}, "Se2": {"Vzz_1e21_V_per_m2": -4.41, "asymmetry": 0.95}, "Se3": {"Vzz_1e21_V_per_m2": 1.76, "asymmetry": 0.75}, "Se4": {"Vzz_1e21_V_per_m2": 6.43, "asymmetry": 0.17}, "Se5": {"Vzz_1e21_V_per_m2": -4.54, "asymmetry": 0.73}, "Se6": {"Vzz_1e21_V_per_m2": 2.23, "asymmetry": 0.63}, "Se7": {"Vzz_1e21_V_per_m2": 4.48, "asymmetry": 0.9}, "Se8": {"Vzz_1e21_V_per_m2": 5.45, "asymmetry": 0.09}, "Se9": {"Vzz_1e21_V_per_m2": 1.74, "asymmetry": 0.75}, "Se10": {"Vzz_1e21_V_per_m2": 4.15, "asymmetry": 0.8}, "Se11": {"Vzz_1e21_V_per_m2": 5.36, "asymmetry": 0.12}, "Se12": {"Vzz_1e21_V_per_m2": 2.21, "asymmetry": 0.75}}}, "structure": {"cell": {"a": 8.974, "b": 3.983, "c": 14.623, "beta": 90.08}, "sites": [["Ba", "1a", 0.0009, 0, 0.0008], ["Sr", "1a", 0.4959, 0, 0.8529], ["Sr", "1b", 0.3735, 0.5, 0.4988], ["Sr", "1b", 0.8696, 0.5, 0.3549], ["Zr", "1a", 0.2635, 0, 0.2401], ["Zr", "1a", 0.7625, 0, 0.6191], ["Zr", "1b", 0.105, 0.5, 0.7302], ["Zr", "1b", 0.5957, 0.5, 0.1191], ["Se", "1a", 0.1415, 0, 0.3991], ["Se", "1a", 0.2729, 0, 0.6601], ["Se", "1a", 0.4037, 0, 0.0711], ["Se", "1a", 0.6427, 0, 0.4583], ["Se", "1a", 0.7653, 0, 0.1889], ["Se", "1a", 0.9164, 0, 0.7822], ["Se", "1b", 0.0911, 0.5, 0.174], ["Se", "1b", 0.2327, 0.5, 0.8886], ["Se", "1b", 0.4542, 0.5, 0.2868], ["Se", "1b", 0.5945, 0.5, 0.6892], ["Se", "1b", 0.713, 0.5, 0.9582], ["Se", "1b", 0.9505, 0.5, 0.568]], "relaxed_in": "r²SCAN+rVV10", "starting_structure": "a calculated one from the Materials Project"}, "ground_state": {"method": "r²SCAN+rVV10", "program": "dft", "energy_above_hull_meV_per_atom": 0, "magnetic_order": "none"}, "notes_on_the_results": {"notes": ["Where the asymmetry is near 1, Vzz's sign and axis say little.", "The remaining notes are on the crystal's structure and ground state.", "In r²SCAN+rVV10, a gap as narrow as this crystal's is often half the real one, or less."]}, "run_times": {"this_property": ["r²SCAN+rVV10 single point with electric field gradients (20 atoms, 84 k-points): 34 s on 16 vCPUs (AMD EPYC)."]}}